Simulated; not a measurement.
{"step": "CHCHCHCHC* + O* → CHCCHCHC* + OH*", "face": "W(110)", "about": "Part of a network of reactions for the thermal atomic layer deposition of W on itself. The slab was cut from the crystal at rev-vdW-DF2's lattice (a = 3.172 Å), and is 6.7 Å thick, with its lowest 50% of atoms held. In rev-vdW-DF2's tests of this slab with Cl, CO and an adatom, a finer k-mesh than the energies' moved an energy of adsorption by up to 0.04 eV (2.1%), a wider cell (where the site was the same) by 0.010 eV (0.5%), and more held layers by 0.02 eV (0.8%), where the percentages are of those energies' mean size.", "method": "Plane-wave PAW DFT in our DFT code. rev-vdW-DF2 made the structures and vibrations, from starts that learned potentials proposed, and r²SCAN+rVV10, optB88-vdW and RPBE are single points on those structures. optB88-vdW is close kin to rev-vdW-DF2, so their agreement shows little, and RPBE has no dispersion, so it binds large fragments too weakly. A star marks what is adsorbed. Each fragment is alone in its cell on a clean face, where a film that grows is crowded and rough. Energies are electronic, with no zero-point energy unless they say so. The slab is W64, with its lowest 32 atoms held, in a cell of 1.14 nm² by 22.5 Å, with a dipole correction. Its k-mesh is 3×3 for structures and 3×3 for energies, which are extrapolated from a Gaussian smearing of 0.2 eV. Each energy had a search for lower electronic states. rev-vdW-DF2's also tested for a magnet, and the other methods have spin only where it found one. Wavenumbers are with the slab held still, so by the reduced mass the stretch of a bond to one of its atoms is too low, by up to about half where that atom is much the lighter. Reactants and products are each at their lowest found, and apart, from runs that aren't among those timed here. Atoms count as bonded within 1.22 times the sum of their covalent radii plus 0.1 Å, and hollows of different stacking aren't told apart.", "search": "The learned potential PET-MAD began 18 scans and 40 guesses with the bonds half made, and refined the lowest, which it also tried at 24 other places. Another learned potential climbed from 32 copies of the lowest tops. DFT tried 3 of the lowest paths, and a lower one may exist. Moves between sites and conformers are taken to be faster than the step. One calculator jumped between all these structures, which is the likely cause of any warning on its trajectory's energy.", "known_errors": ["Against 15 barriers of small molecules on Ru, Rh, Ir and NiAl, derived from measurements (three are those of functionals that match molecular beams, one of them RPBE), the mean absolute error was 0.41 eV (46% of the mean size) in rev-vdW-DF2, 0.50 (55%) in r²SCAN+rVV10, 0.35 (39%) in optB88-vdW and 0.16 (18%) in RPBE. On average rev-vdW-DF2 put the 7 from the gas 0.56 eV (77%) too low, the 5 splittings on the surface 0.29 eV (31%) too low and the 3 recombinations 0.28 eV (22%) too high. In rev-vdW-DF2, 29 differences between them of over 0.2 eV (0.87 on average) were 58% off, and 86% had the right sign. So rev-vdW-DF2 missed our pass mark (0.2 eV and 25%, with differences under 50% off and 85% right in sign). RPBE met it. Trends between faces are barely tested. No measured case had a halogen, a precursor or a large ligand, or was on Mo or a silicide.", "A random 162 steps were searched again on PET-MAD alone, about three times as hard and from another seed. In rev-vdW-DF2 its top was over 0.1 eV lower (about 14% of a typical barrier) in 24, and that much higher in 11. Only 10 of the lower ones were converged saddles that lead to the products, and those were at most 0.5 eV lower.", "As a test of the program alone, VASP made r²SCAN+rVV10 single points on the same structures for 1099 steps of smaller fragments without spin. Its barriers differed from our DFT code's by a mean 0.004 eV (0.6% of their mean size), and by at most 0.03."], "outcome": "The top is a saddle that was converged on DFT's forces, with a negative curvature along its mode. DFT relaxations from its two sides gave the structures before and after it. Those could stop at 0.05 eV/Å, so either may be a shelf and no true minimum.", "top_above_the_reactants_eV": {"rev-vdW-DF2": 1.51, "r²SCAN+rVV10": 1.61, "optB88-vdW": 1.61, "RPBE": 1.63, "range": "0.12 eV, 8% of their mean size (0.10 eV without RPBE)"}, "reaction_energy_eV": {"rev-vdW-DF2": 0.44, "r²SCAN+rVV10": 0.4, "optB88-vdW": 0.5, "RPBE": 0.49, "range": "0.10 eV, 22% of their mean size (0.10 eV without RPBE)", "signs": "agree"}, "rates": {"about": "By transition-state theory, at kT/h over the highest in free energy of the top and the two sides, with no tunnelling, diffusion or count of equivalent paths. Where two fragments meet, a constant is per site, and is to be multiplied by both coverages. The adsorbate's atoms vibrate harmonically on a rigid slab, with imaginary modes and those under 50 cm⁻¹ raised to that, which understates the entropy of what is loosely bound.", "°C": [200, 300, 400], "forward": {"rev-vdW-DF2_zero_point_change_to_the_top_eV": -0.16, "rev-vdW-DF2_prefactor_over_the_top_at_300_°C_per_s": "6.9e+12", "log10_rate_constant_per_s": {"rev-vdW-DF2": [-1.6, 0.9, 2.8], "r²SCAN+rVV10": [-2.7, 0.1, 2.0], "optB88-vdW": [-2.7, 0.1, 2.0], "RPBE": [-2.9, -0.1, 1.9], "range": [1.3, 1.0, 0.9], "range_without_RPBE": [1.1, 0.8, 0.8]}}, "backward": {"rev-vdW-DF2_zero_point_change_to_the_top_eV": -0.16, "rev-vdW-DF2_prefactor_over_the_top_at_300_°C_per_s": "4.7e+12", "log10_rate_constant_per_s": {"rev-vdW-DF2": [3.0, 4.7, 5.9], "r²SCAN+rVV10": [1.5, 3.4, 4.8], "optB88-vdW": [2.4, 4.3, 5.5], "RPBE": [2.2, 4.0, 5.3], "range": [1.5, 1.3, 1.1], "range_without_RPBE": [1.5, 1.3, 1.1]}}}, "in_rev-vdW-DF2": {"apart": {"CHCHCHCHC*": "C to 3 W (×2); C to 1 W (×3); H to 1 W", "O*": "O to 3 W", "CHCCHCHC*": "C to 3 W (×3); C to 1 W (×2)", "OH*": "O to 3 W"}, "along_the_path": {"before": {"eV_against_the_top_on_the_structures_mesh": -1.22, "parting_C6–H7_Å": 1.13, "forming_H7–O10_Å": 2.29, "bonded": "C to 3 W (×2); C to 1 W (×2); C to 2 W; H to 1 W; O to 3 W"}, "top": {"eV_against_the_top_on_the_structures_mesh": 0.0, "parting_C6–H7_Å": 1.69, "forming_H7–O10_Å": 1.32, "bonded": "C to 3 W (×2); C to 1 W (×2); C to 2 W; H to 1 W; O to 3 W"}, "after": {"eV_against_the_top_on_the_structures_mesh": -0.7, "parting_C6–H7_Å": 3.04, "forming_H7–O10_Å": 0.98, "bonded": "C to 3 W (×3); C to 1 W (×2); O to 2 W"}}, "at_the_top": {"bonds_to_the_slab_Å": {"C1–W(s)": [2.0, 2.21, 2.23], "C2–W(s)": [2.44], "C4–W(s)": [2.5], "C6–W(s)": [2.18, 2.24], "H7–W(s)": [1.92], "C8–W(s)": [2.15, 2.26, 2.35], "O10–W(s)": [2.1, 2.14, 2.26]}, "own_bonds_Å": {"C1–C2": 1.41, "C2–C4": 1.44, "C4–C6": 1.44, "C6–C8": 1.48}, "bader_charge_e": -2.95, "bader_charges_e": {"C1": -0.88, "C2": -0.12, "C4": -0.12, "C6": -0.5, "C8": -0.72, "O10": -1.1}, "work_function_eV": {"clean": 5.02, "with_it": 4.58}, "d_band_centre_of_the_bonded_atoms_when_clean_eV": 0.0, "largest_move_of_a_slab_atom_Å": 0.13, "wavenumbers_cm-1": "1526i 192 228 298 310 324 335 366 405 453 456 507 537 561 690 736 758 814 854 940 1038 1060 1142 1200 1338 1376 1514 2903 3036 3050", "structure_Å": "C1 0.00 0.00 1.39; C2 -0.39 0.98 2.32; H3 0.30 1.40 3.07; C4 -1.80 1.24 2.40; H5 -2.20 1.98 3.09; C6 -2.67 0.33 1.69; H7 -2.26 -1.31 1.79; C8 -4.09 0.70 1.54; H9 -4.59 1.13 2.43; O10 -2.02 -2.55 1.41; W(s) -1.61 -0.78 0.07; W(s) 1.19 -0.87 0.04; W(s) 0.16 1.77 0.08; W(s) -2.60 1.83 0.11; W(s) -4.48 -0.79 0.03; W(s) -5.34 1.82 0.02; W(s) -3.48 -3.34 0.06; W(s) -0.68 -3.42 0.05"}}, "run_times": ["a search for a fragment's poses with the learned potential PET-MAD (73 atoms): 340 s on 16 vCPUs (AMD EPYC).", "a search for a step's saddles with the learned potential PET-MAD (74 atoms): 742 s on 16 vCPUs (Intel Xeon).", "rev-vdW-DF2 search for a saddle and its ends in our DFT code, with the learned potential PET-MAD choosing the steps (74 atoms): 1,190 s on 16 vCPUs (AMD EPYC).", "rev-vdW-DF2 relaxation of a slab in our DFT code (64 atoms): 78 s on 16 vCPUs (Intel Xeon).", "rev-vdW-DF2 single point on a slab in our DFT code, with a search for lower electronic states, 3 runs (64 to 74 atoms): 35 to 337 s each on 16 vCPUs (AMD EPYC).", "r²SCAN+rVV10 single point on a slab in our DFT code, with a search for lower electronic states, 2 runs (64 to 74 atoms): 196 to 217 s each on 16 vCPUs (Intel Xeon).", "optB88-vdW single point on a slab in our DFT code, with a search for lower electronic states, 2 runs (64 to 74 atoms): 71 to 75 s each on 16 vCPUs (AMD EPYC, Intel Xeon).", "RPBE single point on a slab in our DFT code, with a search for lower electronic states, 2 runs (64 to 74 atoms): 36 to 196 s each on 16 vCPUs (AMD EPYC, Intel Xeon).", "searches for saddles and their ends with a learned potential, and not DFT (74 atoms): 15 s on one shared H100.", "rev-vdW-DF2 force constants of an adsorbate by finite differences in our DFT code, 2 runs (74 atoms): 1,275 to 3,884 s each on 16 vCPUs (Intel Xeon)."]}